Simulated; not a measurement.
{"formula": "C13H17BCl2N2", "space_group": "Cc", "property": "band gap", "method": {"name": "HSE06, without phonons or spin–orbit coupling, but for the values that name the coupling", "program": "dft", "known_error": "In our tests on crystals of molecules or rare-gas atoms, HSE06's gap was 2 to 4.6 eV narrower than our G₀W₀'s and 3.8 narrower than one measured band gap, though 0.3 above one edge of absorption."}, "notes": ["HSE06's band edges were sought on its k-mesh, at points where the ground state's bands lie at or near their edges, and where its own levels pointed to a narrower gap. So a place that symmetry doesn't fix is usually taken from those bands, and is only rough.", "Coordinates of k are in the reciprocal axes of the conventional cell."], "structure": {"cell": {"a": 14.963, "b": 7.358, "c": 13.061, "beta": 109.73}, "sites": [["C", "4a", 0, 0.0086, 0], ["C", "4a", 0.0026, 0.1334, 0.6966], ["C", "4a", 0.0186, 0.478, 0.971], ["C", "4a", 0.0774, 0.0404, 0.0939], ["C", "4a", 0.0804, 0.0279, 0.695], ["C", "4a", 0.091, 0.3931, 0.4619], ["C", "4a", 0.1518, 0.1744, 0.3839], ["C", "4a", 0.1777, 0.3478, 0.5337], ["C", "4a", 0.229, 0.4138, 0.645], ["C", "4a", 0.3081, 0.1401, 0.5351], ["C", "4a", 0.4229, 0.4077, 0.0042], ["C", "4a", 0.4249, 0.335, 0.1034], ["C", "4a", 0.4923, 0.1925, 0.7754], ["H", "4a", 0.0006, 0.2342, 0.2073], ["H", "4a", 0.0099, 0.363, 0.9156], ["H", "4a", 0.0029, 0.1922, 0.7728], ["H", "4a", 0.0393, 0.4242, 0.0533], ["H", "4a", 0.1366, 0.1194, 0.0877], ["H", "4a", 0.1904, 0.4745, 0.1656], ["H", "4a", 0.2368, 0.3061, 0.7052], ["H", "4a", 0.2997, 0.464, 0.6526], ["H", "4a", 0.3153, 0.0987, 0.6176], ["H", "4a", 0.3175, 0.0232, 0.4897], ["H", "4a", 0.3607, 0.2437, 0.5364], ["H", "4a", 0.3619, 0.3843, 0.9316], ["H", "4a", 0.3655, 0.2545, 0.1079], ["H", "4a", 0.4306, 0.2444, 0.7929], ["H", "4a", 0.4496, 0.0438, 0.952], ["H", "4a", 0.4814, 0.0484, 0.7556], ["H", "4a", 0.5004, 0.4374, 0.423], ["B", "4a", 0.1661, 0.0151, 0.3054], ["N", "4a", 0.0773, 0.2874, 0.3702], ["N", "4a", 0.2136, 0.2147, 0.4838], ["Cl", "4a", 0.1907, 0.2036, 0.8912], ["Cl", "4a", 0.2785, 0.0791, 0.2747]], "relaxed_in": "r²SCAN+rVV10", "starting_structure": "a measured one from the Crystallography Open Database"}, "values": {"band_gap_eV": 4.94, "gap_type": "indirect, but nearly direct", "valence_top_at": "zone-boundary point k = (0.5, 0.5, 0)", "conduction_bottom_at": "near k = (0, 0.43, 0)", "least_direct_gap_eV": 4.95, "least_direct_gap_at": "zone-boundary point k = (0.5, 0.5, 0)", "band_gap_with_spin_orbit_eV": 4.94}, "ground_state": {"method": "r²SCAN+rVV10", "program": "dft", "energy_above_hull_meV_per_atom": 176, "band_gap_eV": 4.1, "magnetic_order": "none"}, "notes_on_the_results": {"notes": ["At their nearest, the two edges' k-points lie 0.23 Å⁻¹ apart.", "Spin–orbit coupling doesn't change the gap in r²SCAN on this structure, and so is taken not to change HSE06's."]}, "run_times": {"this_property": ["HSE06 single point with band energies (70 atoms, 15 k-points, bands at 7 k-points): 61 s on 32 vCPUs (Intel Xeon).", "r²SCAN single point, 2 runs (70 atoms): 17 s (15 k-points) and 38 s (64 k-points) on 16 vCPUs (Intel Xeon).", "r²SCAN single point with band energies, 2 runs (70 atoms, 15 k-points): 39 s (bands at 20 k-points) and 46 s (bands at 53 k-points) on 16 vCPUs (Intel Xeon).", "r²SCAN+SOC single point with band energies (70 atoms, 15 k-points, with a search for the band edges over many further k-points): 3.8 min on 16 vCPUs (Intel Xeon).", "Together these used 2.2 vCPU-hours.", "Of these, the runs added for a study of the band edges with spin–orbit coupling (methods run: r²SCAN, r²SCAN+SOC) used 97 vCPU-minutes.", "A calculation may also rest on runs that weren't added for it."]}}